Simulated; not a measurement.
{"formula": "Pd8In", "space_group": "I4/mmm", "property": "relaxed structure and formation energy", "method": {"name": "r²SCAN", "program": "dft", "known_error": "On alloys and other crystals with few anions or none in our tests, it missed measured formation enthalpies by 0.05 eV per atom and volumes by 1.5% on average. Its competing phases and elements may have used any of our builds. Put on one zero, their energies agreed within 0.13 meV per atom in nine of ten, but about one magnetic run in fifty ended in another state."}, "notes": ["A learned potential took the relaxation's first steps, and DFT finished it. No distortion of lower symmetry was looked for, except any that an order of spins or orbitals brings, so the crystal may be unstable against one.", "The hull is built from a list of measured and predicted phases of these elements, in the same method. Most of those were relaxed by a learned potential and then loosely by DFT, which in a few left the potential's cell as it was.", "In our tests the cohesive energies of 22 transition metals missed by 0.4 eV per atom on average, and a compound carries its elements' errors in proportion.", "The states at the Fermi level are averaged over about 0.1 eV.", "A label such as Pd1 counts that element's sites, in the structure's order.", "The formation energy is relative to fcc Pd (ferromagnetic in r²SCAN, unlike the real metal; the moments lower that metal by about 10 meV per Pd atom) and tetragonal In.", "Our list of phases has no other structure of this formula, so none was compared."], "values": {"formation_energy_eV_per_atom": -0.231, "energy_above_hull_meV_per_atom": 0, "cohesive_energy_eV_per_atom": 4.14, "band_gap_eV": 0.0, "states_at_fermi_level_per_eV_per_atom": 1.2, "unenhanced_sommerfeld_coefficient_mJ_per_K2_per_mol_of_atoms": 2.82, "density_g_per_cm3": 11.61, "volume_Å3_per_atom": 15.35, "magnetic_order": "none", "dimensions_of_bonding": 3, "is_polar": false, "nearest_neighbours_Å": {"Pd–Pd": 2.77, "Pd–In": 2.79}, "neighbours": {"Pd1": "10 Pd (2 at 2.77, 6 at 2.79 and 2 at 2.81 Å) and 2 In at 2.79 Å [cuboctahedron]", "Pd2": "11 Pd (4 at 2.77, 1 at 2.78 and 6 at 2.79 Å) and 1 In at 2.81 Å [cuboctahedron]", "In": "12 Pd (8 at 2.79 and 4 at 2.81 Å) [cuboctahedron]"}, "shortest_distances_of_other_pairs_Å": {"In–In": 3.92}, "lowest_mixture_of_other_formulas": [{"formula": "Pd4In", "space_group": "I4/m", "share_of_atoms": 0.556, "formation_energy_eV_per_atom": -0.414, "structure_is_from": "our own calculations"}, {"formula": "Pd", "share_of_atoms": 0.444}], "energy_above_that_mixture_meV_per_atom": -1}, "structure": {"cell": {"a": 8.398, "c": 3.918}, "sites": [["Pd", "8h", 0.3324, 0.3324, 0], ["Pd", "8i", 0.3346, 0, 0], ["In", "2a", 0, 0, 0]], "relaxed_in": "r²SCAN", "before_relaxation": {"source": "a calculated one from the Alexandria database", "space_group": "I4/mmm", "cell": {"a": 8.451, "c": 3.988}, "sites": [["Pd", "8h", 0.3323, 0.3323, 0], ["Pd", "8i", 0.3346, 0, 0], ["In", "2a", 0, 0, 0]]}}, "notes_on_the_results": {"notes": ["The relaxed crystal is itself among the listed phases, one from Alexandria.", "No lower state came from starting with parallel or opposed spins."]}, "run_times": {"relaxation_and_ground_state": ["The learned potential PET-MAD, first guess at the structure, which DFT may not use (9 atoms): 17 s on 4 vCPUs (AMD EPYC).", "r²SCAN single point, 12 runs: from 8 s (9 atoms, 320 k-points, light settings) to 60 s (18 atoms, 160 k-points, spin-polarised, light settings) on 4 vCPUs, summing to 5.3 min.", "r²SCAN relaxation (9 atoms, 320 k-points, 5 steps): 20 s on 4 vCPUs (AMD EPYC).", "r²SCAN single point with band energies (9 atoms, 320 k-points, bands at 159 k-points): 25 s on 4 vCPUs (Intel Xeon 6975P-C).", "Together these used 26 vCPU-minutes."]}}